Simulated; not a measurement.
{"material": "amorphous SiO₂/largely crystalline HfO₂ with an oxide layer of 75% Ti and 25% Ce", "family": "dipole layers between amorphous silica and largely crystalline hafnia", "design": {"dopant": "Ti", "codopant": "Ce", "share": 25}, "added_cations_1e14_per_cm2": {"Ce": 1.81, "Ti": 5.44}, "method": "Learned potentials made this structure. NEP89 quenched the two films, and PET-MAD relaxed them, and then, with every mass set to 25 u, melted the middle of the stack at 5000 K, held it at 3200 K for 4.5 ps, cooled it to 1400 K in 9 ps and then to 100 K, and relaxed it. r²SCAN at 500 eV (PAW, Γ point, dipole correction) then relaxed it for up to 12 steps, towards 0.12 eV/Å. Atoms tagged 0 stayed where the potentials put them, and those tagged 2 moved as one body. The undoped stacks' and crystalline oxides' values were calculated beforehand in the DFT code, with the same PAW files. A threshold shift is the vacuum step of a blank, which is the same stack with a layer of HfO₂, less this stack's.", "check_against_measurements": "This method missed its check: for six elements, differences between mean shifts were 0.32 V off, where 0.25 was allowed and predicting no change gives 0.44. That supports a large change's direction, and not its size. The other quantities are unchecked. No measured shift was compared for Ce. Measured with Ti alone, in other stacks: about +0.25 V for 1 nm of its oxide (Maeng et al., Applied Physics Letters 96, 082905, 2010).", "limits": "There is no silicon channel, gate metal or fixed charge, and the layer was put at the interface by hand. The potentials have no explicit long-range electrostatics. PET-MAD's energies favour large dipoles more than r²SCAN's do, so it probably exaggerates differences between layers. The slab's free faces can set its gap. The melt's height is fixed by an assumed volume for each oxide, which the added thickness mostly repeats.", "note": "This is one small glass. Its step scatters from glass to glass by 0.6 to 1.2 V, depending on the layer, so only the mean of many is a prediction. A state's shares are as the DFT code divides it among the atoms, and another division would give other shares.", "zero_of_the_shifts": "The blank only adds HfO₂ to HfO₂, which should shift nothing, yet its vacuum step lies 0.26 ± 0.05 V from that of the stack with no layer, for an unknown cause. So the zero of these shifts is unsure by about that much, and those from the blank were mostly more negative than the measured ones.", "threshold_shift_of_all_cells_V": {"mean": -0.278, "standard_error": 0.061, "cells": 122, "mean_from_the_stack_with_no_layer": -0.015}, "left_out_of_the_mean_because": "the gap was under 0.2 eV", "r2SCAN": {"vacuum_step_hafnia_less_silica_eV": -0.288, "slab_gap_eV": 0.066, "highest_filled_state_shares": {"Si": 0.0, "O": 0.95, "Hf": 0.05, "Ti": 0.0, "Ce": 0.0}, "lowest_empty_state_shares": {"Si": 0.0, "O": 0.03, "Hf": 0.0, "Ti": 0.0, "Ce": 0.97}, "threshold_shift_V": -1.564, "largest_force_left_eV_per_angstrom": 0.072, "dopants": {"Ce": {"effective_coordination_number": 3.35, "oxygen_bond_angstrom": 2.132, "share_of_its_oxygens_on_Si": 0.67, "share_of_its_oxygens_on_Hf": 0.17}, "Ti": {"effective_coordination_number": 4.13, "oxygen_bond_angstrom": 1.849, "share_of_its_oxygens_on_Si": 0.43, "share_of_its_oxygens_on_Hf": 0.43}}, "Si_O_Si_bridges": 40, "oxygens_on_one_Si": 16, "O_O_bonds": 0}, "structure_from_the_learned_potentials": {"cell_angstrom": [10.5, 10.5, 29.0], "elements": "Si Si Si O O O O O Si O O O O O O O O O Si O Si O O O Si O O O O O Si O Si O O Si Si O Si Si Si O O O Si O O O Si O O Si O Si Si O O O O O O O O Si O O O Si Si O Si Si Hf O O Hf Hf O Hf O O O O O O Hf O Hf O Hf Hf O O Hf Hf O O O O Hf O O Hf O O O O Hf Hf Hf O Hf O O O O O Hf O O O O O Hf O Hf Hf O Hf O O O Hf O Hf O O O O O Hf O O O O Ti Ti O O O Ti Ti O O Ce O O O O O O Ce O O Ti O O Ti", "tags": "101000110010010110110100101010110101100011110110011011010001100101011000122122212221121222221212122211121121112211112121112121221111222221211121111111111111111111111111", "positions_angstrom": [[3.707, 5.894, 11.993], [5.356, 6.507, 5.839], [5.506, 1.712, 9.197], [4.18, 5.397, 5.678], [1.628, 4.806, 5.606], [1.114, 8.47, 7.773], [4.733, 2.819, 10.081], [2.379, 2.27, 15.766], [8.049, 5.33, 6.051], [6.78, 2.412, 8.504], [9.042, 6.622, 12.45], [6.089, 2.103, 5.987], [2.906, 4.525, 7.902], [2.24, 5.939, 12.719], [0.042, 10.028, 5.974], [8.023, 3.788, 11.921], [6.621, 7.179, 11.675], [6.75, 5.894, 5.246], [2.915, 5.61, 9.121], [4.046, 7.45, 11.958], [1.043, 8.726, 6.181], [5.343, 8.236, 9.762], [2.514, 9.02, 5.622], [9.442, 9.755, 8.307], [0.31, 1.946, 9.397], [4.476, 9.098, 7.525], [10.181, 9.348, 19.263], [7.927, 3.803, 6.559], [2.39, 3.436, 11.694], [8.487, 1.21, 6.756], [9.008, 3.77, 10.643], [0.676, 9.064, 10.363], [0.017, 8.71, 8.931], [2.397, 5.122, 15.278], [3.513, 2.834, 5.965], [1.3, 4.189, 10.763], [1.019, 10.263, 11.4], [0.571, 7.324, 5.52], [4.574, 1.642, 6.338], [4.758, 7.742, 8.359], [0.846, 8.66, 15.764], [9.3, 2.287, 10.004], [6.185, 0.668, 10.24], [0.74, 10.077, 14.916], [0.358, 5.767, 5.96], [1.078, 3.338, 9.407], [8.113, 9.254, 12.004], [5.62, 6.753, 7.422], [9.351, 6.058, 8.485], [1.555, 5.63, 10.031], [8.842, 4.877, 9.487], [4.083, 9.208, 5.944], [3.915, 5.349, 10.414], [1.53, 5.998, 14.181], [9.804, 0.37, 7.178], [9.65, 7.394, 9.288], [4.896, 7.964, 5.22], [0.142, 5.61, 7.58], [4.504, 1.344, 7.943], [5.382, 9.54, 12.239], [10.364, 4.229, 11.522], [0.369, 1.413, 7.883], [4.37, 0.25, 5.521], [10.26, 0.553, 14.036], [9.456, 5.36, 5.224], [10.337, 0.062, 12.476], [3.315, 7.041, 8.526], [7.862, 7.75, 12.553], [5.368, 8.158, 11.375], [8.207, 6.273, 7.371], [3.06, 4.377, 6.279], [7.349, 2.369, 6.968], [2.791, 7.803, 18.517], [9.91, 5.257, 23.724], [6.414, 8.064, 23.779], [8.136, 10.464, 19.309], [1.164, 9.215, 23.348], [9.912, 0.007, 23.725], [8.161, 3.964, 23.353], [4.319, 3.653, 16.589], [1.162, 7.745, 21.958], [1.16, 5.221, 21.766], [2.911, 5.257, 23.72], [5.988, 0.208, 15.054], [6.472, 0.766, 20.123], [2.912, 1.381, 22.25], [2.933, 1.359, 20.077], [8.164, 9.214, 23.353], [6.409, 2.814, 23.78], [6.411, 1.378, 22.255], [1.162, 3.965, 23.348], [8.16, 2.494, 21.966], [7.138, 2.517, 16.031], [2.913, 6.631, 22.25], [8.336, 5.082, 19.719], [4.67, 10.47, 21.767], [6.537, 6.134, 20.047], [2.913, 8.067, 23.775], [4.667, 5.221, 21.768], [4.662, 3.965, 23.35], [2.266, 3.985, 18.568], [2.792, 6.542, 20.12], [1.159, 0.144, 19.683], [8.163, 7.744, 21.964], [2.721, 9.392, 19.688], [8.867, 0.902, 17.558], [8.161, 5.218, 21.77], [1.263, 5.264, 19.64], [6.281, 7.137, 18.35], [9.894, 2.502, 18.267], [4.665, 7.745, 21.962], [9.91, 1.379, 22.252], [1.959, 8.768, 16.925], [9.786, 1.248, 20.06], [6.437, 7.957, 16.458], [10.423, 3.416, 16.567], [8.161, 10.469, 21.77], [5.125, 9.583, 16.571], [6.411, 5.255, 23.727], [1.024, 6.695, 18.215], [6.159, 5.365, 16.957], [8.272, 6.218, 18.037], [1.16, 10.47, 21.766], [9.668, 7.666, 18.303], [9.915, 8.066, 23.776], [4.584, 0.273, 19.504], [4.666, 9.215, 23.35], [1.16, 2.494, 21.958], [3.038, 2.355, 17.752], [4.938, 8.738, 18.621], [7.76, 8.536, 18.936], [9.862, 6.472, 20.135], [6.413, 6.628, 22.254], [4.663, 2.496, 21.96], [9.911, 6.63, 22.251], [6.412, 0.005, 23.728], [2.913, 0.008, 23.718], [9.916, 8.294, 16.423], [2.91, 2.817, 23.774], [1.228, 7.494, 14.65], [6.188, 3.369, 17.513], [4.928, 2.321, 18.662], [9.912, 2.816, 23.777], [0.281, 2.092, 14.067], [2.398, 10.108, 12.196], [6.736, 6.534, 15.251], [9.021, 4.972, 13.183], [4.096, 6.615, 17.512], [3.854, 0.362, 17.527], [1.144, 1.45, 18.149], [1.052, 3.313, 15.221], [4.145, 5.403, 16.158], [10.126, 3.993, 19.609], [6.633, 0.09, 17.548], [3.757, 0.129, 13.738], [8.688, 0.528, 14.47], [3.859, 9.152, 15.024], [7.904, 5.186, 14.51], [1.116, 1.032, 10.413], [0.235, 4.976, 14.113], [7.83, 3.397, 18.69], [7.008, 0.538, 12.205], [4.634, 4.746, 12.668], [4.919, 1.822, 12.71], [7.55, 0.806, 16.018], [5.042, 6.203, 14.777], [7.389, 7.79, 14.095], [4.234, 3.206, 11.754]]}, "structure_after_r2SCAN": {"cell_angstrom": [10.5, 10.5, 29.0], "elements": "Si Si Si O O O O O Si O O O O O O O O O Si O Si O O O Si O O O O O Si O Si O O Si Si O Si Si Si O O O Si O O O Si O O Si O Si Si O O O O O O O O Si O O O Si Si O Si Si Hf O O Hf Hf O Hf O O O O O O Hf O Hf O Hf Hf O O Hf Hf O O O O Hf O O Hf O O O O Hf Hf Hf O Hf O O O O O Hf O O O O O Hf O Hf Hf O Hf O O O Hf O Hf O O O O O Hf O O O O Ti Ti O O O Ti Ti O O Ce O O O O O O Ce O O Ti O O Ti", "tags": "101000110010010110110100101010110101100011110110011011010001100101011000122122212221121222221212122211121121112211112121112121221111222221211121111111111111111111111111", "positions_angstrom": [[3.785, 5.812, 11.968], [5.356, 6.507, 5.839], [5.519, 1.686, 9.193], [4.18, 5.397, 5.678], [1.628, 4.806, 5.606], [1.114, 8.47, 7.773], [4.726, 2.769, 10.084], [2.393, 2.165, 15.649], [8.049, 5.33, 6.051], [6.78, 2.412, 8.504], [9.129, 6.55, 12.398], [6.089, 2.103, 5.987], [2.906, 4.525, 7.902], [2.32, 5.858, 12.687], [0.042, 10.028, 5.974], [8.05, 3.745, 11.892], [6.718, 7.111, 11.571], [6.75, 5.894, 5.246], [2.929, 5.606, 9.12], [4.164, 7.359, 11.996], [1.043, 8.726, 6.181], [5.357, 8.225, 9.754], [2.514, 9.02, 5.622], [9.442, 9.755, 8.307], [0.342, 1.937, 9.392], [4.476, 9.098, 7.525], [10.22, 9.224, 19.151], [7.927, 3.803, 6.559], [2.401, 3.384, 11.696], [8.487, 1.21, 6.756], [9.032, 3.744, 10.615], [0.708, 9.034, 10.344], [0.017, 8.71, 8.931], [2.442, 5.038, 15.224], [3.513, 2.834, 5.965], [1.333, 4.166, 10.755], [1.071, 10.235, 11.358], [0.571, 7.324, 5.52], [4.574, 1.642, 6.338], [4.758, 7.742, 8.359], [0.851, 8.572, 15.677], [9.33, 2.263, 9.98], [6.219, 0.652, 10.242], [0.747, 9.998, 14.836], [0.358, 5.767, 5.96], [1.118, 3.321, 9.397], [8.166, 9.182, 11.952], [5.62, 6.753, 7.422], [9.351, 6.058, 8.485], [1.578, 5.613, 10.038], [8.857, 4.864, 9.475], [4.083, 9.208, 5.944], [3.956, 5.332, 10.377], [1.586, 5.916, 14.133], [9.804, 0.37, 7.178], [9.645, 7.395, 9.285], [4.896, 7.964, 5.22], [0.142, 5.61, 7.58], [4.504, 1.344, 7.943], [5.47, 9.465, 12.212], [10.39, 4.185, 11.491], [0.369, 1.413, 7.883], [4.37, 0.25, 5.521], [10.273, 0.479, 13.968], [9.456, 5.36, 5.224], [10.371, 0.021, 12.408], [3.315, 7.041, 8.526], [7.937, 7.657, 12.494], [5.442, 8.078, 11.353], [8.207, 6.273, 7.371], [3.06, 4.377, 6.279], [7.349, 2.369, 6.968], [2.824, 7.68, 18.398], [9.966, 5.137, 23.588], [6.47, 7.944, 23.644], [8.206, 10.328, 19.246], [1.22, 9.095, 23.213], [9.968, -0.114, 23.59], [8.217, 3.844, 23.217], [4.371, 3.514, 16.456], [1.218, 7.625, 21.822], [1.217, 5.1, 21.63], [2.967, 5.137, 23.584], [6.01, 0.077, 14.926], [6.53, 0.644, 19.987], [2.968, 1.261, 22.114], [2.979, 1.239, 19.922], [8.22, 9.094, 23.217], [6.465, 2.694, 23.645], [6.467, 1.258, 22.119], [1.218, 3.845, 23.212], [8.216, 2.373, 21.831], [7.131, 2.385, 15.906], [2.969, 6.511, 22.114], [8.39, 4.951, 19.596], [4.727, 10.35, 21.632], [6.581, 5.986, 19.919], [2.969, 7.947, 23.64], [4.724, 5.101, 21.632], [4.719, 3.844, 23.214], [2.321, 3.868, 18.44], [2.836, 6.419, 19.978], [1.216, 0.01, 19.555], [8.219, 7.624, 21.828], [2.778, 9.269, 19.56], [8.888, 0.79, 17.445], [8.217, 5.097, 21.634], [1.31, 5.145, 19.511], [6.34, 7.017, 18.26], [9.949, 2.377, 18.166], [4.721, 7.625, 21.826], [9.966, 1.258, 22.117], [1.965, 8.691, 16.832], [9.845, 1.128, 19.931], [6.484, 7.836, 16.362], [10.461, 3.365, 16.494], [8.218, 10.348, 21.634], [5.171, 9.444, 16.482], [6.468, 5.135, 23.591], [1.066, 6.568, 18.077], [6.196, 5.244, 16.846], [8.31, 6.097, 17.917], [1.217, 10.35, 21.63], [9.711, 7.538, 18.197], [9.971, 7.946, 23.64], [4.641, 0.151, 19.387], [4.722, 9.095, 23.215], [1.216, 2.374, 21.823], [3.077, 2.228, 17.648], [4.988, 8.631, 18.498], [7.801, 8.419, 18.828], [9.912, 6.346, 19.997], [6.47, 6.508, 22.118], [4.719, 2.375, 21.825], [9.968, 6.509, 22.116], [6.469, -0.115, 23.593], [2.97, -0.113, 23.583], [9.918, 8.194, 16.313], [2.966, 2.697, 23.638], [1.259, 7.417, 14.565], [6.226, 3.25, 17.41], [4.978, 2.191, 18.544], [9.969, 2.696, 23.642], [0.248, 2.027, 14.013], [2.454, 10.07, 12.143], [6.77, 6.425, 15.171], [9.077, 4.902, 13.146], [4.141, 6.51, 17.394], [3.906, 0.246, 17.375], [1.182, 1.321, 18.015], [1.075, 3.239, 15.149], [4.208, 5.277, 16.068], [10.177, 3.869, 19.482], [6.656, -0.031, 17.428], [3.763, 0.028, 13.752], [8.69, 0.412, 14.356], [3.893, 8.991, 14.928], [7.966, 5.09, 14.469], [1.166, 1.005, 10.378], [0.288, 4.907, 14.048], [7.876, 3.273, 18.558], [7.05, 0.43, 12.216], [4.707, 4.637, 12.607], [4.91, 1.692, 12.691], [7.58, 0.687, 15.957], [5.086, 6.098, 14.675], [7.43, 7.703, 14.015], [4.229, 3.097, 11.761]]}, "run_times": ["melt and quench of 2 cells with the learned potential PET-MAD, 64 runs (168 atoms): 2,931 to 5,860 s each on 4 vCPUs (AMD EPYC).", "r²SCAN relaxation, 128 runs (168 atoms): 215 to 11,271 s each on 16 vCPUs (AMD EPYC, Intel Xeon).", "HSE06 single point, 4 runs (168 atoms): 455 to 694 s each on 16 vCPUs (AMD EPYC)."]}